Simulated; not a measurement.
{"material": "amorphous SiO₂", "defect": "interstitial Pt", "method": "These results are calculated by density functional theory, in the hybrid HSE06 unless a key names another functional. The film is modelled by 6 periodic cells, with no surface, which were chosen from 12 for a low energy, a wide gap and few dangling bonds. First the learned potential PET-MAD-S 1.6 quenched them from the melt at about 80 K/ps, with springs to keep hot anions from pairing. r²SCAN then aged each by keeping whichever of over 100 local disturbances lowered it, and r²SCAN+rVV10 relaxed it to zero stress. Plain r²SCAN then relaxed its atoms once more. Each site is a random hollow of a cell. The film only relaxes about the defect, and isn't melted or annealed with it, so an impurity that was there during growth may be bonded otherwise. The search can move the defect by a bond or more, and to another place at each charge. Our plane-wave PAW DFT code relaxed each charge at fixed volume and spin, first in r²SCAN (500 eV) from distorted starts and from the neighbouring charges' structures, and then in HSE06 (450 eV) from the best of those, at the k-point (¼, ¼, ¼), with Γ too for the band edges. Spin–orbit coupling and zero-point motion are left out. Charged cells have Kumagai and Oba's correction, and vertical levels that of Gake et al., both in our own code, with the film's dielectric constants from perturbation theory in r²SCAN, at Γ in one to three of its cells.", "known_error": "In our tests, mostly on vacancies, H and main-group guests in oxides and nitrides, a site's thermodynamic level in HSE06 moved by 0.05 eV in VASP at the same structures (root mean square), by 0.2 in a cell four times as large, and by 0.2 with 60% more starts, which moved a mean of six sites by 0.1. Most hardly moved, and a few by 1 eV or more. Those starts moved HSE06's vertical levels by 0.4 eV, and formation energies in both HSE06 and r²SCAN by 0.2, apart from two sites in Si₃N₄. Where we compared them, HSE06's gaps of such cells lay from about 1.5 eV under measured ones (SiO₂ and AlN) to about 1 over (Nb₂O₅), so whether a level near an edge is in a real film's gap isn't settled.", "check_against_measurements": "In HSE06, eleven vertical levels in amorphous oxides were 0.9 eV from measured absorption, photoemission and detrapping energies (root mean square), which misses our bar of 0.6, though an absorption also has the attraction that these leave out. The error in a change was 1.2 eV, against 2.1 for predicting none. HSE06's thermodynamic levels in two silicate glasses failed against redox potentials in melts: under 80% of pairs were in order, and changes were worse than predicting none. A melt compensates each charge and these cells don't, and the errors follow the defect's charge, by about 1 eV for each unit.", "warnings": ["Some of these results are doubtful; see the notes after them."], "definitions": "A level is the Fermi level at which two relaxed charges are equal in energy, whatever barrier lies between them. A vertical level keeps the atoms of its first charge, and has no attraction between electron and hole. Each method's edges are its own highest filled and lowest empty levels of the same cell with nothing added. They can be tail states, and they and the film's own traps can lie on the miscoordinated atoms that a fast quench leaves. U is the level at which a charge gains an electron less that at which it loses one. It is given only at sites where every carrier is on or beside the defect, and the spin on the Pt changes in both steps with no bond between anions made or broken, so its mean needn't be the difference of the mean levels. A carrier counts as spread if under about half of it lies in a sphere of 15 atoms' volume. So small a cell can't hold a shallow, hydrogen-like state. A state with no unpaired electron is spin-restricted. Each method has its own state of each charge, which is the lowest that it found, except that one with a spread carrier has to be 0.7 eV lower to count, and one with a carrier trapped elsewhere 0.5 eV. Charges that weren't tried can be lower, as the film itself can trap further carriers. A bond is any contact within 0.45 Å of the covalent radii's sum that no third atom bridges at over 80°. Formation energies have the Fermi level at the method's own valence edge, and exchange atoms with fcc Pt. They leave out what the glass itself gained, where undoing the defect shows a gain. If the Pt held all the change, its formal valence would be the charge. An atom's spin or share is that in its Voronoi cell.", "charges_tried": ["+2", "+1", "0", "−1"], "charges_left_out_as_too_large_for_the_cell": ["+4", "+3"], "site": "4 of 6", "place_angstrom": [0.28, 3.47, 2.35], "the_host_cells_atoms_by_number_of_bonds_in_r2scan": {"O": {"2": 72}, "Si": {"4": 36}}, "structure_before_relaxing_made_from_the_r2scan_host": {"lattice_angstrom": [[11.41, 0.223, 0.147], [0.223, 12.046, -0.093], [0.147, -0.094, 12.041]], "positions_angstrom": {"O1": [6.45, 6.72, 9.76], "O2": [2.23, 5.91, 9.3], "O3": [4.02, 2.93, 5.45], "O4": [10.4, 8.56, 7.47], "O5": [5.74, 7.65, 3.22], "O6": [7.11, 5.96, 4.76], "O7": [0.32, 7.21, 5.34], "O8": [8.82, 6.35, 10.98], "O9": [1.37, 2.46, 5.57], "O10": [2.19, 7.84, 0.59], "O11": [10.82, 7.59, 9.81], "O12": [8.54, 3.82, 3.38], "O13": [9.56, 9.75, 0.67], "O14": [0.62, 6.13, 2.06], "O15": [2.11, 3.49, 10.1], "O16": [2.99, 0.72, 0.73], "O17": [9.32, 1.79, 11.4], "O18": [7.53, 3.39, 10.34], "O19": [2.1, 5.39, -0.1], "O20": [8.38, 8.29, 9.2], "O21": [4.98, 0.57, 4.84], "O22": [0.73, 9.84, 1.33], "O23": [10.17, 10.09, 9.67], "O24": [11.16, 5.97, 7.54], "O25": [3.62, 11.52, 2.97], "O26": [10.0, 3.88, 6.52], "O27": [7.49, 8.54, 4.92], "O28": [10.43, 8.42, 2.69], "O29": [8.2, 3.86, 0.78], "O30": [3.13, 5.92, 2.19], "O31": [2.86, -0.24, 10.22], "O32": [2.95, 11.1, 7.57], "O33": [11.42, 5.29, 10.76], "O34": [10.65, 7.32, 0.34], "O35": [8.27, 2.16, 5.46], "O36": [7.47, 8.48, 11.68], "O37": [3.11, 10.21, 0.08], "O38": [9.35, 5.94, 2.15], "O39": [6.85, 1.59, 12.06], "O40": [8.44, 2.44, 8.03], "O41": [0.8, 11.22, 8.96], "O42": [5.89, 10.27, 3.75], "O43": [2.76, 7.3, 4.4], "O44": [5.35, 11.64, 11.32], "O45": [9.19, 6.81, 5.99], "O46": [11.1, 11.71, 11.49], "O47": [2.26, 4.69, 4.49], "O48": [6.73, 4.58, 8.16], "O49": [2.59, 4.38, 7.09], "O50": [1.54, 11.88, 5.49], "O51": [7.61, 9.15, 2.22], "O52": [5.39, 0.44, 1.81], "O53": [3.8, 2.08, 2.99], "O54": [6.28, 2.6, 3.87], "O55": [11.81, 1.99, 10.95], "O56": [10.29, 11.2, 2.79], "O57": [11.46, 3.49, 8.66], "O58": [3.84, 10.42, 5.31], "O59": [6.74, 5.4, 2.25], "O60": [1.11, 9.35, 10.81], "O61": [11.14, 1.33, 4.03], "O62": [2.44, 7.03, 6.97], "O63": [10.72, 1.42, 1.46], "O64": [1.68, 9.3, 5.96], "O65": [4.7, 5.42, 4.09], "O66": [1.8, 1.4, 8.53], "O67": [9.22, 4.8, 8.84], "O68": [4.54, 5.96, 8.07], "O69": [8.6, 1.27, 3.06], "O70": [7.46, 11.13, 0.4], "O71": [6.77, 7.05, 7.12], "O72": [10.57, 1.37, 6.57], "Si73": [7.89, 2.45, 3.93], "Si74": [8.23, 4.77, 2.11], "Si75": [3.82, 0.72, 2.11], "Si76": [6.12, 0.23, 0.39], "Si77": [1.97, 6.35, 1.17], "Si78": [8.0, 2.65, 11.69], "Si79": [2.95, 5.78, 7.85], "Si80": [3.76, 11.54, 11.54], "Si81": [0.41, 1.15, 5.37], "Si82": [2.25, 11.88, 8.77], "Si83": [7.95, 3.77, 8.85], "Si84": [1.83, 7.72, 5.65], "Si85": [2.46, 10.69, 6.08], "Si86": [10.61, 7.2, 6.61], "Si87": [1.05, 2.46, 9.49], "Si88": [10.56, 6.99, 1.92], "Si89": [4.66, 11.19, 4.19], "Si90": [10.52, 4.55, 7.9], "Si91": [2.54, 3.59, 5.66], "Si92": [7.95, 9.63, 0.71], "Si93": [9.93, 8.66, 9.0], "Si94": [10.43, 6.55, 10.97], "Si95": [10.15, 0.79, 2.86], "Si96": [11.5, 10.68, 10.33], "Si97": [10.6, 9.87, 1.92], "Si98": [6.05, 6.09, 3.54], "Si99": [10.74, 1.23, 11.89], "Si100": [1.75, 9.32, 0.18], "Si101": [3.17, 5.84, 3.8], "Si102": [6.7, 8.92, 3.54], "Si103": [7.73, 7.46, 10.43], "Si104": [1.66, 4.98, 10.49], "Si105": [4.8, 2.09, 4.31], "Si106": [9.32, 2.41, 6.65], "Si107": [7.63, 7.13, 5.74], "Si108": [6.13, 6.09, 8.27], "Pt109": [0.28, 3.47, 2.35]}}, "gap_in_hse06_ev": 7.47, "gap_in_r2scan_ev": 6.37, "levels": [{"charges": "+2/+1", "above_valence_edge_in_hse06_ev": 1.21, "below_conduction_edge_in_hse06_ev": 6.27, "above_valence_edge_in_r2scan_ev": 0.36}, {"charges": "+1/0", "above_valence_edge_in_hse06_ev": 2.88, "below_conduction_edge_in_hse06_ev": 4.59, "above_valence_edge_in_r2scan_ev": 1.95}, {"charges": "0/−1", "above_valence_edge_in_hse06_ev": 5.74, "below_conduction_edge_in_hse06_ev": 1.73, "above_valence_edge_in_r2scan_ev": 4.7}], "vertical_levels": [{"from_charge": "+2", "to_charge": "+1", "above_valence_edge_in_hse06_ev": 2.92, "below_conduction_edge_in_hse06_ev": 4.55}, {"from_charge": "+1", "to_charge": "+2", "above_valence_edge_in_hse06_ev": -0.21, "below_conduction_edge_in_hse06_ev": 7.68, "notes_on_hse06": ["Here it lies within the valence band."]}, {"from_charge": "+1", "to_charge": "0", "above_valence_edge_in_hse06_ev": 5.1, "below_conduction_edge_in_hse06_ev": 2.37}, {"from_charge": "0", "to_charge": "+1", "above_valence_edge_in_hse06_ev": 1.29, "below_conduction_edge_in_hse06_ev": 6.19}, {"from_charge": "0", "to_charge": "−1", "above_valence_edge_in_hse06_ev": 8.08, "below_conduction_edge_in_hse06_ev": -0.61, "notes_on_hse06": ["Here it lies within the conduction band."]}, {"from_charge": "−1", "to_charge": "0", "above_valence_edge_in_hse06_ev": 4.0, "below_conduction_edge_in_hse06_ev": 3.47}], "u_by_charge_in_hse06_ev": {"+1": 1.67, "0": 2.86}, "states_in_hse06": [{"charge": "+2", "unpaired_electrons": 0, "carriers": "on or beside the defect", "lowest_of_the_charges_tried_at_fermi_levels": "below 1.21 eV", "formation_energy_in_r2scan_ev": 1.36, "correction_included_in_hse06_ev": 2.13, "bonds_of_the_added_Pt": "O at 2.03, O at 2.06, O at 2.08, O at 2.39 Å", "other_minima": [{"uncorrected_energy_over_this_in_hse06_ev": 0.6, "unpaired_electrons": 2}], "unpaired_electrons_tried_in_either_method": [0, 2], "starts": {"HSE06": 2, "r²SCAN": 19}, "largest_force_ev_per_angstrom": 0.022, "relaxed_positions_of_atoms_that_moved_over_0.15_angstrom": {"O7": [0.29, 6.84, 5.46], "O9": [1.31, 2.62, 5.5], "O11": [10.83, 7.76, 9.86], "O12": [8.52, 3.81, 3.21], "O17": [9.38, 1.97, 11.36], "O18": [7.38, 3.26, 10.26], "O23": [10.16, 10.23, 9.59], "O24": [11.07, 6.06, 7.82], "O26": [10.16, 4.06, 6.57], "O29": [8.09, 4.0, 0.63], "O31": [2.99, -0.29, 10.15], "O32": [2.84, 11.0, 7.53], "O33": [11.41, 5.37, 10.59], "O35": [8.38, 2.41, 5.37], "O40": [8.48, 2.55, 7.92], "O43": [2.61, 7.27, 4.35], "O49": [2.77, 4.39, 7.12], "O58": [3.71, 10.32, 5.24], "O64": [1.51, 9.23, 5.88], "Si86": [10.51, 7.17, 6.76], "Si90": [10.53, 4.59, 8.17], "Si91": [2.74, 3.58, 5.74], "Si106": [9.37, 2.54, 6.59], "Pt109": [0.39, 4.45, 5.29]}}, {"charge": "+1", "unpaired_electrons": 1, "carriers": "on or beside the defect", "lowest_of_the_charges_tried_at_fermi_levels": "above 1.21 eV and below 2.88 eV", "formation_energy_in_r2scan_ev": 1.72, "correction_included_in_hse06_ev": 0.66, "bonds_of_the_added_Pt": "O at 2.12, O at 2.18, O at 2.32 Å", "atoms_with_most_spin": [{"atom": "Pt109", "spin": 0.81}, {"atom": "O9", "spin": 0.11, "from_the_added_atom_angstrom": 2.3, "bonds": "Si at 1.66, Si at 1.67, Pt at 2.32 Å"}], "other_minima": [{"uncorrected_energy_over_this_in_hse06_ev": 0.08, "unpaired_electrons": 1}], "unpaired_electrons_tried_in_either_method": [1, 3], "starts": {"HSE06": 2, "r²SCAN": 16}, "largest_force_ev_per_angstrom": 0.023, "relaxed_positions_of_atoms_that_moved_over_0.15_angstrom": {"O24": [11.08, 6.08, 7.66], "Pt109": [0.2, 4.27, 5.06]}}, {"charge": "0", "unpaired_electrons": 0, "carriers": "on or beside the defect", "lowest_of_the_charges_tried_at_fermi_levels": "above 2.88 eV and below 5.74 eV", "formation_energy_in_r2scan_ev": 3.68, "bonds_of_the_added_Pt": "O at 1.96, O at 2.15, Si at 2.17 Å", "unpaired_electrons_tried_in_either_method": [0, 2], "starts": {"HSE06": 1, "r²SCAN": 19}, "largest_force_ev_per_angstrom": 0.012, "relaxed_positions_of_atoms_that_moved_over_0.15_angstrom": {"O1": [6.43, 6.89, 9.74], "O2": [2.47, 5.37, 9.47], "O3": [4.18, 2.88, 5.42], "O4": [10.22, 8.74, 7.39], "O5": [5.74, 7.59, 3.07], "O7": [0.39, 7.4, 5.44], "O8": [8.79, 6.48, 10.84], "O9": [1.55, 2.33, 5.65], "O10": [2.14, 7.76, 0.45], "O11": [10.76, 7.77, 9.75], "O15": [1.47, 3.16, 10.56], "O17": [9.1, 1.53, 11.62], "O19": [2.04, 5.22, 0.05], "O20": [8.31, 8.54, 9.23], "O23": [10.22, 10.28, 9.55], "O24": [10.9, 6.19, 7.51], "O25": [3.48, 11.6, 3.06], "O27": [7.3, 8.61, 4.89], "O30": [2.99, 6.08, 2.34], "O31": [2.82, -0.06, 10.32], "O32": [3.27, 11.25, 7.66], "O33": [11.41, 5.5, 10.72], "O34": [10.54, 7.44, 0.32], "O35": [8.42, 2.09, 5.45], "O39": [6.64, 1.66, 12.15], "O41": [1.01, 11.17, 8.83], "O42": [5.67, 10.19, 3.58], "O43": [2.88, 7.21, 4.74], "O45": [9.19, 7.03, 5.73], "O46": [11.25, 11.85, 11.32], "O48": [6.85, 4.69, 8.27], "O49": [2.86, 4.22, 7.12], "O50": [1.51, 11.75, 5.8], "O52": [5.34, 0.29, 1.86], "O54": [6.42, 2.49, 3.86], "O55": [10.89, 1.89, 9.78], "O56": [10.42, 11.18, 2.9], "O57": [11.83, 3.91, 8.37], "O61": [11.15, 1.2, 4.34], "O62": [2.27, 6.78, 7.26], "O63": [11.17, 1.39, 1.81], "O64": [1.95, 9.19, 6.44], "O67": [9.37, 4.63, 8.96], "O69": [8.78, 1.25, 3.05], "O72": [10.68, 1.5, 6.83], "Si73": [8.04, 2.39, 3.92], "Si79": [3.06, 5.58, 7.97], "Si81": [0.49, 1.08, 5.6], "Si82": [2.39, 11.99, 8.78], "Si84": [1.91, 7.66, 5.96], "Si85": [2.59, 10.66, 6.31], "Si86": [10.52, 7.41, 6.52], "Si87": [0.8, 2.47, 9.18], "Si90": [10.52, 4.69, 7.83], "Si91": [2.7, 3.47, 5.69], "Si93": [9.86, 8.85, 8.95], "Si94": [10.39, 6.73, 10.91], "Si95": [10.35, 0.77, 2.99], "Si96": [11.61, 10.75, 10.21], "Si99": [10.66, 1.37, 11.32], "Si103": [7.7, 7.62, 10.42], "Si104": [1.55, 4.82, 10.66], "Si105": [4.93, 2.03, 4.28], "Pt109": [0.56, 2.32, 0.3]}}, {"charge": "−1", "unpaired_electrons": 1, "carriers": "on or beside the defect", "lowest_of_the_charges_tried_at_fermi_levels": "above 5.74 eV", "formation_energy_in_r2scan_ev": 8.37, "correction_included_in_hse06_ev": 0.15, "bonds_of_the_added_Pt": "Si at 2.22, O at 2.30 Å", "atoms_with_most_spin": [{"atom": "Pt109", "spin": 0.75}, {"atom": "O63", "spin": 0.11, "from_the_added_atom_angstrom": 2.3, "bonds": "Si at 1.58, Si at 1.85, Pt at 2.30 Å"}], "unpaired_electrons_tried_in_either_method": [1], "starts": {"HSE06": 1, "r²SCAN": 20}, "largest_force_ev_per_angstrom": 0.03, "relaxed_positions_of_atoms_that_moved_over_0.15_angstrom": {"O2": [2.31, 5.76, 9.29], "O4": [10.37, 8.73, 7.5], "O12": [8.57, 3.67, 3.41], "O15": [1.96, 3.36, 10.16], "O17": [9.24, 1.55, 11.59], "O20": [8.39, 8.47, 9.25], "O23": [10.23, 10.25, 9.74], "O24": [11.04, 6.13, 7.48], "O25": [3.51, 11.61, 2.9], "O27": [7.29, 8.63, 4.93], "O32": [3.14, 11.17, 7.53], "O41": [0.97, 11.1, 8.86], "O42": [5.72, 10.23, 3.54], "O45": [9.16, 7.07, 5.91], "O46": [11.51, 11.9, 11.46], "O48": [6.82, 4.66, 8.28], "O55": [11.27, 1.97, 10.28], "O56": [10.25, 10.98, 3.07], "O57": [11.71, 3.72, 8.33], "O61": [11.05, 1.2, 4.16], "O63": [10.55, 1.04, 1.6], "O64": [1.78, 9.28, 6.12], "O69": [8.5, 1.05, 3.26], "Si86": [10.56, 7.4, 6.59], "Si87": [0.95, 2.47, 9.25], "Si89": [4.57, 11.2, 4.07], "Si93": [9.95, 8.83, 9.06], "Si95": [10.06, 0.57, 3.02], "Si96": [11.63, 10.79, 10.34], "Si99": [10.87, 1.43, 11.86], "Pt109": [0.3, 2.75, 1.04]}}], "notes_on_the_results": {"warnings": ["HSE06 often shares a hole between two O in silica, as at five of our six sites of Al there, where spin resonance finds it on one."]}}